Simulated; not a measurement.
{"formula": "Si2CN4", "space_group": "Aea2", "property": "a dopant's or impurity's charge states, levels and formation energy", "of": {"defect": "B on N's site", "site": ["N", "8b", 0.0282, 0.0856, 0.0553]}, "series": ["Guests on N's site in Si2CN4 (Aea2)", "B on N's site in different crystals"], "results": {"r²SCAN": {"method": {"name": "r²SCAN supercell at one k-point, searched from several starting structures in PBEsol, with more supplied afterwards, corrected for its size, and set against HSE06's band edges, with the energies of the states that are stable or nearly so from a larger supercell of 168 atoms", "program": "VASP 6.6.1 for the supercells and the alignment of the band edges, and our DFT code for the host's permittivities, gap in HSE06 and competing phases, with our own scripts for the search, the relaxations and the size correction", "known_error": "As it's run here, against 16 measured levels of s and p elements on a site (12 in Si or Ge), this method was 0.09 eV off on average, or 7% of the gap (34% at worst), where guessing mid-gap is 31% off. That passed our mark. It gave no value for 2 more. The tests of the method as it's run here weren't blind: the calculation, and our rules for which values count, were refined after results on those cases had been seen, though nothing was fitted to them. Formation energies were checked only for 8 interstitial 3d metals in Si, and were 0.43 eV (16%) from measured ones on average, and mostly too low.", "formation_energies": "They are VASP's, all lowered by 0.08 eV, which is our DFT code's difference from it on single points at a charge of +1, each with its own elements. That is because VASP's PAW files here are lighter."}, "values": {"host_band_gap_in_HSE06_eV": 5.77, "stable_charges": [2, 1, 0, -1, -2], "transition_levels": [{"charges": "+2/+1", "above_valence_band_eV": 1.24, "below_conduction_band_eV": 4.53}, {"charges": "+1/0", "above_valence_band_eV": 2.9, "below_conduction_band_eV": 2.87}, {"charges": "0/-1", "above_valence_band_eV": 3.69, "below_conduction_band_eV": 2.08}, {"charges": "-1/-2", "above_valence_band_eV": 4.64, "below_conduction_band_eV": 1.13}], "formation_energy_with_fermi_level_at_valence_band_top_eV": {"+2": 2.47, "+1": 3.71, "0": 6.61, "-1": 10.3, "-2": 14.94}, "formation_energy_with_fermi_level_in_mid_gap_eV": 6.59, "growth_for_these_energies": {"chemical_potentials_from_elements_at_0_K_eV": {"B": -2.75, "N": 0.0}, "in_equilibrium_with": ["the phases into which the crystal would decompose, in its place", "solid BN from the Materials Project"]}, "unpaired_electrons": {"+2": 0, "+1": 1, "0": 2, "-1": 1, "-2": 0}, "capture_of_a_carrier": {"charge_before": 0, "captures": "hole", "zero_phonon_line_eV": 2.9, "relaxation_energy_eV": 2.17, "mean_phonon_energy_meV": null, "huang_rhys_factor": null, "classical_barrier_to_nonradiative_capture_eV": 0.06, "emission_peak_if_radiative_eV": null, "emission_width_at_300_K_eV": null}}, "bader_charges": {"method": "Bader's partition of r²SCAN's density in our DFT code, on VASP's structures and spins, in units of e. They are usually much smaller than formal charges.", "by_the_cell's_charge": {"+2": {"guest": 1.05, "atom_that_it_replaces": -1.81, "nearest_neighbours": [{"element": "Si", "count": 1, "mean_charge": 2.98, "in_the_perfect_crystal": 3.25}, {"element": "C", "count": 1, "mean_charge": 0.62, "in_the_perfect_crystal": 1.94}, {"element": "N", "count": 2, "mean_charge": -1.69, "in_the_perfect_crystal": -1.81}]}, "+1": {"guest": 0.7, "atom_that_it_replaces": -1.81, "nearest_neighbours": [{"element": "Si", "count": 1, "mean_charge": 3.01, "in_the_perfect_crystal": 3.25}, {"element": "C", "count": 1, "mean_charge": 0.3, "in_the_perfect_crystal": 1.94}, {"element": "N", "count": 1, "mean_charge": -1.8, "in_the_perfect_crystal": -1.81}]}, "0": {"guest": 0.18, "atom_that_it_replaces": -1.81, "nearest_neighbours": [{"element": "Si", "count": 1, "mean_charge": 3.1, "in_the_perfect_crystal": 3.25}, {"element": "C", "count": 1, "mean_charge": -0.01, "in_the_perfect_crystal": 1.94}]}, "−1": {"guest": -0.05, "atom_that_it_replaces": -1.81, "nearest_neighbours": [{"element": "Si", "count": 1, "mean_charge": 3.03, "in_the_perfect_crystal": 3.25}, {"element": "C", "count": 1, "mean_charge": -0.29, "in_the_perfect_crystal": 1.94}]}, "−2": {"guest": -0.73, "atom_that_it_replaces": -1.81, "nearest_neighbours": [{"element": "Si", "count": 2, "mean_charge": 2.94, "in_the_perfect_crystal": 3.25}, {"element": "C", "count": 1, "mean_charge": -0.05, "in_the_perfect_crystal": 1.94}]}}}, "second_code": {"method": "Our DFT code repeated the stable states in r²SCAN as single points on VASP's structures and spins, with its own PAW files and its own energies of the elements. It then searched each for a lower electronic state, with the spin free and the atoms held. The structures, the band edges, any change in a larger supercell and any hydrogen-like estimate are taken from the first calculation, so those aren't checked.", "levels_above_valence_band": {"(+2/+1)": {"VASP_eV": 1.24, "dft_eV": 1.28, "difference_as_percent_of_the_gap": 0.8}, "(+1/0)": {"VASP_eV": 2.9, "dft_eV": 2.91, "difference_as_percent_of_the_gap": 0.2}, "(0/−1)": {"VASP_eV": 3.69, "dft_eV": 3.69, "difference_as_percent_of_the_gap": -0.1}, "(−1/−2)": {"VASP_eV": 4.64, "dft_eV": 4.59, "difference_as_percent_of_the_gap": -0.8}}, "formation_energy_from_the_elements_in_mid_gap": {"VASP_eV": 3.92, "dft_eV": 3.85, "difference_as_percent": -2.0}, "search_by_charge": {"+2": "It found no state more than 0.05 eV lower.", "+1": "It found no state more than 0.05 eV lower.", "0": "It found no state more than 0.05 eV lower.", "−1": "It found no state more than 0.05 eV lower.", "−2": "It found no state more than 0.05 eV lower."}}, "g0w0": {"method": "Our DFT code ran G₀W₀ from r²SCAN, without spin–orbit coupling, on the host's own cell, with a k-mesh of 3×3×3, and on the defect's closed shells, with the supercell's 84 sites and one k-point. A closed shell's quasiparticle gives the level with the atoms held, and our own code corrects that for the cell's size, taking its charge as a point. VASP's energy of the relaxation that follows is added where an electron leaves, and subtracted where one arrives. A level that takes several electrons at once is the mean of its steps. These levels weren't converged in the cell's size or checked against measurements, and a d or f level can depend strongly on the functional from which G₀W₀ starts.", "host's_gap_eV": 7.07, "levels": {"(+2/+1)": {"r²SCAN's_level_as_percent_of_HSE06's_gap": 21, "G₀W₀'s_level_above_its_valence_band_eV": 1.95, "as_percent_of_its_gap": 28, "steps": [{"from_charge": 2, "to_charge": 1, "G₀W₀'s_level_with_the_atoms_held_eV": 4.56, "r²SCAN's_relaxation_energy_eV": 2.61}]}, "(−1/−2)": {"r²SCAN's_level_as_percent_of_HSE06's_gap": 80, "G₀W₀'s_level_above_its_valence_band_eV": 5.31, "as_percent_of_its_gap": 75, "steps": [{"from_charge": -2, "to_charge": -1, "G₀W₀'s_level_with_the_atoms_held_eV": 4.04, "r²SCAN's_relaxation_energy_eV": 1.27, "change_in_a_larger_supercell_eV": -0.01}]}}}}, "HSE06": {"method": {"name": "HSE06 supercell at one k-point, with the atoms relaxed from where r²SCAN left them after a search in PBEsol, and also from where the other hybrid did, and from the structures that were supplied afterwards, and corrected for its size, with r²SCAN's changes of energy in a larger supercell of 168 atoms", "program": "Our DFT code, after the semilocal runs in VASP 6.6.1, with our own scripts for the search, the relaxations and the size correction", "known_error": "As it's run here, against 18 measured levels of s and p elements on a site (13 in Si or Ge), this method was 0.08 eV off on average, or 9% of the gap (36% at worst), and mostly too high, where guessing mid-gap is 32% off. That passed our mark. The tests of the method as it's run here weren't blind: the calculation, and our rules for which values count, were refined after results on those cases had been seen, though nothing was fitted to them."}, "values": {"host_band_gap_eV": 5.78, "stable_charges": [2, 1, 0, -1, -2], "transition_levels": [{"charges": "+2/+1", "above_valence_band_eV": 1.35, "below_conduction_band_eV": 4.43}, {"charges": "+1/0", "above_valence_band_eV": 3.05, "below_conduction_band_eV": 2.73}, {"charges": "0/-1", "above_valence_band_eV": 3.69, "below_conduction_band_eV": 2.09}, {"charges": "-1/-2", "above_valence_band_eV": 4.57, "below_conduction_band_eV": 1.21}], "capture_of_a_carrier": {"charge_before": 0, "captures": "hole", "zero_phonon_line_eV": 3.05, "relaxation_energy_eV": 2.49, "mean_phonon_energy_meV": 60, "huang_rhys_factor": 41.4, "classical_barrier_to_nonradiative_capture_eV": 0.03, "emission_peak_if_radiative_eV": null, "emission_width_at_300_K_eV": null}}}, "DD-RSH-CAM": {"method": {"name": "DD-RSH-CAM supercell at one k-point, with the atoms relaxed from where r²SCAN left them after a search in PBEsol, and also from where the other hybrid did, and from the structures that were supplied afterwards, and corrected for its size, with r²SCAN's changes of energy in a larger supercell of 168 atoms", "program": "Our DFT code, after the semilocal runs in VASP 6.6.1, with our own scripts for the search, the relaxations and the size correction", "known_error": "As it's run here, against 16 measured levels of s and p elements on a site (13 in Si or Ge), this method was 0.10 eV off on average, or 10% of the gap (42% at worst), and mostly too high, where guessing mid-gap is 31% off. That passed our mark. It gave no value for 2 more. The tests of the method as it's run here weren't blind: the calculation, and our rules for which values count, were refined after results on those cases had been seen, though nothing was fitted to them."}, "values": {"host_band_gap_eV": 7.46, "stable_charges": [2, 1, 0, -1, -2], "transition_levels": [{"charges": "+2/+1", "above_valence_band_eV": 2.05, "below_conduction_band_eV": 5.41}, {"charges": "+1/0", "above_valence_band_eV": 3.83, "below_conduction_band_eV": 3.63}, {"charges": "0/-1", "above_valence_band_eV": 4.78, "below_conduction_band_eV": 2.68}, {"charges": "-1/-2", "above_valence_band_eV": 5.77, "below_conduction_band_eV": 1.69}], "capture_of_a_carrier": {"charge_before": 0, "captures": "hole", "zero_phonon_line_eV": 3.83, "relaxation_energy_eV": 2.39, "mean_phonon_energy_meV": 70, "huang_rhys_factor": 34.0, "classical_barrier_to_nonradiative_capture_eV": 0.22, "emission_peak_if_radiative_eV": 1.45, "emission_width_at_300_K_eV": 1.03}}}}, "agreement": "The functionals r²SCAN, HSE06 and DD-RSH-CAM agree that this defect can turn positive (a donor level) or negative (an acceptor level), and that it is stable at a charge of +2, +1, 0, −1 and −2. A level counts here however deep it is, and needn't dope the crystal. Of the levels that can be compared, (+2/+1) differs most: r²SCAN, HSE06 and DD-RSH-CAM put it 21%, 23% and 27% of the way up their gaps, and differ by 6% of the gap. These results aren't independent: they share the structures that were supplied, the hybrids otherwise start from r²SCAN's structures and spins, or from each other's, and try no other charge, and r²SCAN takes HSE06's band edges.", "formation_energy_from_the_elements_in_mid_gap": {"about": "The guest comes from its element at 0 K, and any atom that it replaces returns to its own, so no compound limits their chemical potentials. The Fermi level is in the middle of HSE06's gap, and each method has its own lowest charge there. The elements have r²SCAN's structures and magnetic orders in each method, but for weak moments and moves worth under 0.05 eV, and any change that r²SCAN found in a larger supercell is added in each. Unless it's noted otherwise, the r²SCAN and rev-vdW-DF2 values are VASP's, shifted by our DFT code's difference from it on single points in r²SCAN. The HSE06 value comes from the same code and supercells as its levels, with no dispersion forces. The rev-vdW-DF2 value comes from single points in VASP on r²SCAN's structures and spins, at each charge within 0.5 eV of the lowest in r²SCAN. HSE06's and rev-vdW-DF2's formation energies haven't been checked against measurements.", "r²SCAN": {"program": "VASP, shifted towards our DFT code", "charge": 1, "energy_eV": 3.85}, "HSE06": {"program": "our DFT code", "charge": 1, "energy_eV": 3.81, "by_charge_with_fermi_level_at_valence_band_top_eV": {"+2": -0.44, "+1": 0.92, "0": 3.96, "−1": 7.65, "−2": 12.23}}, "rev-vdW-DF2": {"program": "VASP, shifted towards our DFT code", "charge": 1, "energy_eV": 3.77}, "agreement": {"on_the_sign": "they agree", "spread_eV": 0.08, "spread_as_percent_of_the_mean_size": 2}}, "explaining_quantities": {"about": "These are for the first supercell, and the charges that came out stable, except those whose energy is only an estimate. Each functional relaxes from the last one's structure, and stops once it's predicted to gain under 8 meV more (16 in r²SCAN, after its first step), so distances may be a few hundredths of an Å off its own minimum, or still the last one's. One k-point can split bonds that should be equal, by as much as 6% for a soft centre in a narrow gap, and so a splitting of that size doesn't show a real distortion. A guest's move off its site may be false too. Orbitals are Kohn–Sham ones at the supercell's one k-point, which misses the band edges, and count from that functional's own valence-band top with no correction for the cell's charge, so they aren't transition levels. The nearest atoms needn't all be bonded.", "host_band_edges_on_r²SCAN's_structure_with_the_mean_potentials_aligned": {"r²SCAN": {"valence_band_top_eV": 0.0, "conduction_band_bottom_eV": 4.94}, "HSE06": {"valence_band_top_eV": -0.61, "conduction_band_bottom_eV": 5.17}}, "host_static_permittivity_in_r²SCAN_principal_values": [5.0, 5.1, 8.9], "r²SCAN": {"moments_and_shares": "within VASP's atomic spheres", "nearest_atoms_of_the_replaced_atom_Å": {"C": [1.21]}, "by_charge": {"+2": {"nearest_atoms_Å": {"C": [1.57], "N": [1.64, 1.67]}, "guest_off_its_site_Å": 1.26, "largest_move_of_a_host_atom_Å": 1.23, "the_cell's_moment_μB": 0, "highest_filled_orbital": {"eV": -0.01, "percent_on_the_guest": 3}, "lowest_empty_orbital": {"eV": 3.35, "percent_on_the_guest": 6}}, "+1": {"nearest_atoms_Å": {"C": [1.46], "N": [1.54]}, "guest_off_its_site_Å": 0.98, "largest_move_of_a_host_atom_Å": 0.94, "the_cell's_moment_μB": 1, "moment_on_the_guest_μB": 0.25, "highest_filled_orbital": {"eV": 1.23, "percent_on_the_guest": 38}, "lowest_empty_orbital": {"eV": 2.7, "percent_on_the_guest": 34}}, "0": {"nearest_atoms_Å": {"C": [1.39]}, "guest_off_its_site_Å": 0.1, "largest_move_of_a_host_atom_Å": 0.27, "the_cell's_moment_μB": 2, "moment_on_the_guest_μB": 0.55, "highest_filled_orbital": {"eV": 1.21, "percent_on_the_guest": 46}, "lowest_empty_orbital": {"eV": 2.9, "percent_on_the_guest": 38}}, "-1": {"nearest_atoms_Å": {"C": [1.36]}, "guest_off_its_site_Å": 0.19, "largest_move_of_a_host_atom_Å": 0.4, "the_cell's_moment_μB": 1, "moment_on_the_guest_μB": 0.25, "highest_filled_orbital": {"eV": 2.94, "percent_on_the_guest": 42}, "lowest_empty_orbital": {"eV": 3.87, "percent_on_the_guest": 38}}, "-2": {"nearest_atoms_Å": {"C": [1.39]}, "guest_off_its_site_Å": 0.65, "largest_move_of_a_host_atom_Å": 1.05, "the_cell's_moment_μB": 0, "highest_filled_orbital": {"eV": 2.62, "percent_on_the_guest": 40}, "lowest_empty_orbital": {"eV": 5.09, "percent_on_the_guest": 0}}}}, "HSE06": {"moments_and_shares": "Hirshfeld's and Voronoi's, in our DFT code", "nearest_atoms_of_the_replaced_atom_Å": {"C": [1.2]}, "by_charge": {"+2": {"nearest_atoms_Å": {"C": [1.58], "N": [1.63, 1.66]}, "guest_off_its_site_Å": 1.26, "largest_move_of_a_host_atom_Å": 1.22, "the_cell's_moment_μB": 0, "highest_filled_orbital": {"eV": 0.01, "percent_on_the_guest": 5}, "lowest_empty_orbital": {"eV": 4.48, "percent_on_the_guest": 9}}, "+1": {"nearest_atoms_Å": {"C": [1.47], "N": [1.54]}, "guest_off_its_site_Å": 0.99, "largest_move_of_a_host_atom_Å": 0.92, "the_cell's_moment_μB": 1, "moment_on_the_guest_μB": 0.36, "highest_filled_orbital": {"eV": 1.47, "percent_on_the_guest": 36}, "lowest_empty_orbital": {"eV": 3.57, "percent_on_the_guest": 35}}, "0": {"nearest_atoms_Å": {"C": [1.39]}, "guest_off_its_site_Å": 0.09, "largest_move_of_a_host_atom_Å": 0.26, "the_cell's_moment_μB": 2, "moment_on_the_guest_μB": 0.85, "highest_filled_orbital": {"eV": 1.37, "percent_on_the_guest": 44}, "lowest_empty_orbital": {"eV": 3.8, "percent_on_the_guest": 39}}, "-1": {"nearest_atoms_Å": {"C": [1.36]}, "guest_off_its_site_Å": 0.17, "largest_move_of_a_host_atom_Å": 0.42, "the_cell's_moment_μB": 1, "moment_on_the_guest_μB": 0.41, "highest_filled_orbital": {"eV": 3.1, "percent_on_the_guest": 40}, "lowest_empty_orbital": {"eV": 4.75, "percent_on_the_guest": 38}}, "-2": {"nearest_atoms_Å": {"C": [1.38]}, "guest_off_its_site_Å": 0.65, "largest_move_of_a_host_atom_Å": 1.05, "the_cell's_moment_μB": 0, "highest_filled_orbital": {"eV": 2.85, "percent_on_the_guest": 38}, "lowest_empty_orbital": {"eV": 5.98, "percent_on_the_guest": 2}}}}, "DD-RSH-CAM": {"moments_and_shares": "Hirshfeld's and Voronoi's, in our DFT code", "nearest_atoms_of_the_replaced_atom_Å": {"C": [1.19]}, "by_charge": {"+2": {"nearest_atoms_Å": {"C": [1.59], "N": [1.64, 1.67]}, "guest_off_its_site_Å": 1.22, "largest_move_of_a_host_atom_Å": 1.17, "the_cell's_moment_μB": 0, "highest_filled_orbital": {"eV": 0.04, "percent_on_the_guest": 11}, "lowest_empty_orbital": {"eV": 6.22, "percent_on_the_guest": 9}}, "+1": {"nearest_atoms_Å": {"C": [1.48], "N": [1.54]}, "guest_off_its_site_Å": 0.99, "largest_move_of_a_host_atom_Å": 0.87, "the_cell's_moment_μB": 1, "moment_on_the_guest_μB": 0.37, "highest_filled_orbital": {"eV": 1.74, "percent_on_the_guest": 38}, "lowest_empty_orbital": {"eV": 5.3, "percent_on_the_guest": 36}}, "0": {"nearest_atoms_Å": {"C": [1.39]}, "guest_off_its_site_Å": 0.09, "largest_move_of_a_host_atom_Å": 0.28, "the_cell's_moment_μB": 2, "moment_on_the_guest_μB": 0.87, "highest_filled_orbital": {"eV": 1.62, "percent_on_the_guest": 46}, "lowest_empty_orbital": {"eV": 5.57, "percent_on_the_guest": 39}}, "-1": {"nearest_atoms_Å": {"C": [1.36]}, "guest_off_its_site_Å": 0.15, "largest_move_of_a_host_atom_Å": 0.43, "the_cell's_moment_μB": 1, "moment_on_the_guest_μB": 0.42, "highest_filled_orbital": {"eV": 3.54, "percent_on_the_guest": 40}, "lowest_empty_orbital": {"eV": 6.52, "percent_on_the_guest": 38}}, "-2": {"nearest_atoms_Å": {"C": [1.39]}, "guest_off_its_site_Å": 0.63, "largest_move_of_a_host_atom_Å": 1.06, "the_cell's_moment_μB": 0, "highest_filled_orbital": {"eV": 3.27, "percent_on_the_guest": 40}, "lowest_empty_orbital": {"eV": 7.65, "percent_on_the_guest": 2}}}}}, "structure": {"host": {"relaxed_in": "r²SCAN", "relaxed_by": "our DFT code", "cell": {"a": 5.467, "b": 13.926, "c": 4.85}, "sites": [["Si", "8b", 0.097, 0.2023, 0], ["C", "4a", 0, 0, 0.0491], ["N", "8b", 0.0282, 0.0856, 0.0553], ["N", "8b", 0.1257, 0.228, 0.6543]], "starting_structure": "a calculated one from the Materials Project"}, "defect_in_r²SCAN": {"supercell_vectors_Å": [[10.935, 0.0, 0.0], [5.467, -6.963, -7.274], [5.467, 6.963, -7.274]], "the_16_nearest_atoms_from_the_guest_by_charge_Å": {"+2": [["C", -0.89, -1.29, 0.01], ["N", 0.84, 0.04, 1.41], ["N", 0.81, 0.03, -1.46], ["Si", -0.8, 1.9, -0.11], ["C", 1.2, -1.08, 1.91], ["C", 1.24, -1.1, -1.88], ["N", 0.61, 2.57, 0.66], ["N", -1.55, -2.25, 0.03], ["Si", 0.77, 1.8, 2.17], ["N", -0.72, 2.23, -1.78], ["Si", 0.76, 1.72, -2.42], ["N", -2.15, 2.59, 0.68], ["N", 1.59, -2.17, -2.24], ["N", 1.51, -2.14, 2.34], ["N", -0.7, 1.99, 3.04], ["Si", 1.98, 3.21, -0.14]], "+1": [["C", -0.64, -1.28, -0.31], ["N", 1.1, 0.07, 1.08], ["Si", -0.34, 1.83, -0.8], ["C", 1.6, -1.03, 1.48], ["N", -1.18, -2.3, -0.59], ["Si", 1.21, 1.89, 1.5], ["N", 1.1, 2.5, -0.08], ["N", -1.67, 2.68, -0.1], ["N", -0.26, 2.17, 2.33], ["N", -0.26, 2.06, -2.51], ["N", 1.71, 0.14, -2.91], ["N", 2.0, -2.1, 1.79], ["C", 1.85, -1.05, -3.0], ["Si", -1.51, 3.1, 1.56], ["Si", 1.28, 1.74, -3.24], ["Si", 2.41, 3.24, -0.88]], "0": [["C", -0.16, -1.38, 0.0], ["Si", 0.44, 1.82, -0.34], ["N", -0.3, -2.57, 0.01], ["N", -0.8, 2.8, 0.4], ["N", 1.97, 2.19, 0.41], ["N", 0.61, 2.15, -2.02], ["N", 2.5, 0.11, 2.24], ["N", 2.39, 0.08, -2.43], ["Si", 2.11, 1.74, 2.06], ["N", 0.58, 2.06, 2.81], ["C", 2.63, -1.09, 2.29], ["Si", -0.66, 3.03, 2.09], ["C", 2.61, -1.11, -2.52], ["Si", -2.34, 2.98, -0.34], ["C", -2.84, -1.2, 2.29], ["N", -3.01, 0.0, 2.4]], "-1": [["C", -0.17, -1.35, 0.02], ["Si", 0.44, 1.75, -0.41], ["N", -0.31, -2.57, 0.14], ["N", -0.78, 2.82, 0.29], ["N", 1.99, 2.18, 0.32], ["N", 0.63, 2.17, -2.11], ["Si", 2.12, 1.75, 1.96], ["N", 2.56, 0.13, 2.21], ["N", 0.61, 2.1, 2.73], ["N", 2.46, 0.1, -2.56], ["C", 2.66, -1.07, 2.22], ["Si", -0.64, 3.04, 1.98], ["C", -2.83, -1.18, 2.21], ["Si", -2.32, 2.98, -0.43], ["N", -3.04, 0.0, 2.33], ["C", 2.64, -1.09, -2.63]], "-2": [["C", -0.11, -1.33, -0.37], ["Si", 0.16, 1.65, -0.94], ["Si", 1.26, 0.97, 1.13], ["N", -0.16, -2.5, -0.72], ["N", 1.71, 2.02, -0.2], ["N", -0.98, 2.83, -0.19], ["N", 0.35, 1.99, 2.25], ["N", 2.47, 0.07, 1.96], ["N", 0.35, 2.02, -2.63], ["C", 2.54, -1.15, 1.89], ["Si", -0.82, 3.02, 1.51], ["C", -2.99, -1.1, 1.75], ["N", -3.22, 0.08, 1.8], ["N", 2.3, 0.07, -3.12], ["N", 2.62, -2.35, 1.88], ["N", -2.8, -2.29, 1.77]]}}}, "notes": {"on all the methods": ["Charges from +2 to −2 were calculated, in a supercell of 84 atoms whose images lie 10.9 Å apart. There, at one mean-value k-point, away from Γ, VASP relaxed 134 defect structures with PBEsol, and then, with r²SCAN, the best at each charge that the defect held. A relaxation stops, often at its first step in the second functional, once it is predicted to gain under 4 meV more in the first or 8 meV in the second (16 after its first step), and that gain is counted. One that runs out of steps may have up to 50 meV left. The size correction (after Kumagai and Oba) uses a static permittivity of 5.0 to 8.9 by axis. Of the structures in PBEsol, 44 began from random distortions on the reported site, at charges of +2, +1, 0, −1 and −2. Where PBEsol left other forms near the best there, the lowest few were relaxed in r²SCAN too. Last, eleven in PBEsol began from the best structure of a nearby charge. That stage found no clearly lower state that is counted. Since the first supercell's size can decide between close structures, one more of them, at a charge of −1, was relaxed in r²SCAN in a larger one too. No clearly lower state came of that. After all that, one more structure on the reported site was supplied, since other runs of ours suggested a lower state or a further stable charge. At −2 there was one that we had relaxed from HSE06's structure in a first pass. That one was relaxed in r²SCAN in the first supercell and, if it was sound there, in the larger one, which decides. That lowered r²SCAN's own state by 0.27 eV at −2. No such find was supplied at other charges, whose changes in the larger supercell stay as they were. Any other site is compared with this one as it was before those finds. Each of two sites of N had its own search through the charges. The numbers here are for the site N1, on which the defect costs least in r²SCAN, to within 0.05 eV, at a charge of 0.", "The levels on the other site are only for information, and are from r²SCAN's energies in the first supercell, counted from HSE06's valence-band top. On N2 it costs 1.07 eV more in mid-gap, and has (+4/+1) at 0.72 eV; (+1/0) at 0.96 eV; (0/−1) at 2.68 eV; (−1/−2) at 4.53 eV.", "Only the nearest neighbours are listed, so longer bonds may be left out.", "An element's sites are numbered in the order in which the structure lists them.", "Every value leaves out spin–orbit coupling, which in r²SCAN hardly changes the host's gap.", "The host was relaxed with its symmetry kept. On a coarser k-mesh that both codes took, VASP's gap with the supercell's PAW files differs from our DFT code's in HSE06 by +0.001 eV (+0.0%), and in DD-RSH-CAM by +0.026 eV (+0.4%).", "DD-RSH-CAM's share of exact exchange comes from the electronic permittivity in r²SCAN, and wasn't made self-consistent. Fitted to the screening in the random-phase approximation on r²SCAN's bands, its inverse range is 1.31 Å⁻¹.", "The search can still miss a lower structure. In 91 settled defects of a random sample, twelve further random starting structures at each charge that they held lowered the least energy at some Fermi level by over 0.1 eV in 11, in r²SCAN's first supercell. The median of those falls was 0.4 eV (17% of the gap), and the largest 1.9 eV. Counting unstable charges too, 27 of 424 states fell by over 0.1 eV. This record's values include no such further random structures.", "To scale any error here, 0.1 eV is 1.7% of this crystal's gap in HSE06. The tests and other runs of ours that the methods' notes cite mostly used earlier builds of the programs."], "on r²SCAN": ["Aligned by the mean electrostatic potential, HSE06's valence-band top lies 0.61 eV below r²SCAN's, and its conduction-band bottom 0.23 eV above r²SCAN's, whose gap is 4.94 eV with the supercell's settings. Unless it is said below, a deep level stays put while those edges move, so its depth changes by that edge's shift.", "With r²SCAN, VASP also relaxed the states that are stable or nearly so in a larger supercell, of 168 atoms whose images lie 13.9 Å apart, and corrected them likewise. That changed their energies by +0.03 eV at +2, +0.02 eV at +1, −0.02 eV at 0, −0.03 eV at −1 and −0.03 eV at −2. The results include those changes, while the structures and the relaxation that follows a capture are the first cell's. Any other charge takes the change of the nearest one that was repeated. Counting from the valence-band top, the first cell alone gave (+2/+1) at 1.24 eV; (+1/0) at 2.95 eV; (0/−1) at 3.70 eV; (−1/−2) at 4.65 eV.", "At a charge of −2, it has 1 C at 1.39 Å and 2 Si at 1.90 to 1.96 Å, where N had 1 C at 1.20 Å and 1 Si at 1.69 Å, and lies 0.7 Å off the site, and one Si atom has moved 1.0 Å towards the defect's site. At a charge of −1, with one unpaired electron and 78% of the atoms' spin on one B and one N, it has 1 C at 1.36 Å and 1 Si at 1.86 Å, where N had 1 C at 1.20 Å and 1 Si at 1.69 Å. At a charge of 0, with two unpaired electrons and 81% of the atoms' spin on one B and one N, it has 1 C at 1.39 Å and 1 Si at 1.91 Å, where N had 1 C at 1.20 Å and 1 Si at 1.69 Å. At a charge of +1, with one unpaired electron and 76% of the atoms' spin on one B and one N, it has 1 C at 1.46 Å, 1 N at 1.54 Å and 1 Si at 2.03 Å, where N had 1 C at 1.20 Å and 1 Si at 1.69 Å, and lies 1.0 Å off the site, and one N atom has moved 0.9 Å towards the defect's site. At a charge of +2, it has 1 C at 1.57 Å, 2 N at 1.64 to 1.67 Å and 1 Si at 2.07 Å, where N had 1 C at 1.20 Å and 1 Si at 1.69 Å, and lies 1.3 Å off the site, and one N atom has moved 1.2 Å towards the defect's site.", "By these energies the crystal can't form from N₂ at 1000 K and 1 bar (−1.03 eV for N), so, of the growths that its competing phases allow, the one that needs the least of that gas is taken, whether or not it is the best. These energies put the crystal 82 meV per atom above its competing phases of other formulas, so it is taken as level with them, which narrows the chemical potentials' range or fixes them.", "At a charge of 0 the defect can capture a hole from the valence-band top, which frees 2.90 eV. The atoms then move, by 6.3 amu^½ Å in mass-weighted distance, and give 2.17 eV to phonons, so the emission peaks at 0.73 eV. Of that relaxation, 0.25 eV is the correction for the cell's size, mostly for the ions' polarisation beyond it. The motion and its forces are only those within the cell. The two states' parabolas cross 0.06 eV up, which is the classical barrier to capture without light. Any error in HSE06's gap passes into these energies. With the atoms held, the captured hole's level lies near its band as the supercell's own run has that, which needn't be at the edge from which these energies count. So it may be mixed with that band's states, which would weaken the forces, and the phonons' energy, the Huang–Rhys factor and any emission's width aren't settled. By these energies so much of what the capture frees goes to phonons that it would hardly give light, so its peak is only for information. The hole is taken from its band's edge, though by this method it first traps itself in this crystal, by 0.30 eV, which would lower the zero-phonon line by as much. In our tests of an earlier version of this method in GaN, emission peaks were 0.15 to 0.9 eV too low, or 4 to 26% of its gap.", "No growth is in equilibrium with so unstable a crystal. ", "The supercell's shape and volume were held, and the strain around this B reaches its images, so the formation energies may be too high or too low.", "By this method, the last electron at a charge of −2 is bound hardly more deeply, if at all, than one that traps itself in the perfect crystal, which gains 1.38 eV with its self-interaction avoided. So it may belong or pass to the host, and that charge may not be stable. HSE06 often makes so wide a gap too narrow, by a few tenths of an eV or, in the widest, by over 2 eV, so levels may lie further from one edge or both than is given, and one just inside the true gap may be missed. The edges' error also passes into the formation energies of charged states, and of those with a shallow or localised carrier.", "The chemical potentials rest on energies at 0 K in r²SCAN, by our DFT code, of the elements, the host and any competing phases, each relaxed within its symmetry and searched for lower magnetic states in small cells. Those phases were picked from lists of known and predicted crystals by earlier calculations and learned potentials' estimates, so one may have been missed. Unmeasured cells that seem to be only the host with a little of the guest weren't counted.", "The formation energy depends only on the difference between the two chemical potentials, and other pairs may give the same."], "on HSE06": ["Our DFT code then relaxed the perfect cell and seven of the defect's structures in HSE06, on the same lattice. The perfect cell's atoms moved by up to 0.01 Å, which gained 0.07 eV, and the defect's structures were given the same moves beforehand. The valence-band top and the gap of 5.78 eV are HSE06's by our DFT code for the crystal's own cell, whose atoms were relaxed likewise, but on a k-mesh and with its symmetry kept. That widened the gap by 0.01 eV.", "At each structure's end our DFT code searched for a lower electronic state, with the net spin free. The atoms were held in that search, so it can miss a state that is lower only once they have moved. For the states that count it found none more than 0.03 eV lower.", "At a charge of −2 the defect was also relaxed from the structure and spin that it has in DD-RSH-CAM, which gave the state that counts, whose gain on relaxing is from there. Last, this hybrid relaxed the defect straight from each supplied structure. At −2 that gave no clearly lower state that is counted.", "With r²SCAN, VASP also relaxed the states that are stable or nearly so in a larger supercell, of 168 atoms whose images lie 13.9 Å apart, and corrected them likewise. That changed their energies by +0.03 eV at +2, +0.02 eV at +1, −0.02 eV at 0, −0.03 eV at −1 and −0.03 eV at −2. HSE06 wasn't run in that cell, and its energies at those charges are given the same changes. Any other charge takes the change of the nearest one that was repeated.", "As the Fermi level rises through the gap, the defect's charge goes from +2 to +1, then 0, then −1, then −2. (+2/+1) lies 1.35 eV above the valence-band top and 4.43 eV below the conduction-band bottom. (+1/0) lies 3.05 eV above the valence-band top and 2.73 eV below the conduction-band bottom. (0/−1) lies 3.69 eV above the valence-band top and 2.09 eV below the conduction-band bottom. (−1/−2) lies 4.57 eV above the valence-band top and 1.21 eV below the conduction-band bottom.", "Counting from the valence-band top, the study from r²SCAN's energies, in HSE06's gap of 5.77 eV on r²SCAN's structure, has (+2/+1) at 1.24 eV; (+1/0) at 2.90 eV; (0/−1) at 3.69 eV; (−1/−2) at 4.64 eV.", "At a charge of −2, it has 1 C at 1.38 Å and 2 Si at 1.90 to 1.95 Å, where N had 1 C at 1.20 Å and 1 Si at 1.69 Å, and lies 0.6 Å off the site, and one Si atom has moved 1.1 Å towards the defect's site. At a charge of −1, with one unpaired electron and 78% of the atoms' spin on one B, one N and one C, it has 1 C at 1.36 Å and 1 Si at 1.85 Å, where N had 1 C at 1.20 Å and 1 Si at 1.69 Å. At a charge of 0, with two unpaired electrons and 81% of the atoms' spin on one B, one N and one C, it has 1 C at 1.39 Å and 1 Si at 1.90 Å, where N had 1 C at 1.20 Å and 1 Si at 1.69 Å. At a charge of +1, with one unpaired electron and 75% of the atoms' spin on one B, one N and one C, it has 1 C at 1.47 Å, 1 N at 1.54 Å and 1 Si at 2.01 Å, where N had 1 C at 1.20 Å and 1 Si at 1.69 Å, and lies 1.0 Å off the site, and one N atom has moved 0.9 Å towards the defect's site. At a charge of +2, it has 1 C at 1.58 Å, 2 N at 1.63 to 1.66 Å and 1 Si at 2.05 Å, where N had 1 C at 1.20 Å and 1 Si at 1.69 Å, and lies 1.3 Å off the site, and one N atom has moved 1.2 Å towards the defect's site.", "The defect's own relaxation in HSE06 gained 0.03 eV at +2, 0.04 eV at +1, 0.03 eV at 0, 0.03 eV at −1 and 0.06 eV at −2.", "At a charge of 0 the defect can capture a hole from the valence-band top, which frees 3.05 eV. The atoms then move, by 6.1 amu^½ Å in mass-weighted distance, and give 2.49 eV to phonons, so the emission peaks at 0.56 eV. Of that relaxation, 0.28 eV is the correction for the cell's size, mostly for the ions' polarisation beyond it. The motion and its forces are only those within the cell. By the forces that set off that motion, the phonons' mean energy is 60 meV, and so the Huang–Rhys factor is 41. That makes the band 0.91 eV wide at half its height in the cold, and 1.00 eV at 300 K. The two states' parabolas cross 0.03 eV up, which is the classical barrier to capture without light. Any error in HSE06's gap passes into these energies. Stiff modes rule the phonons' mean energy, so the Huang–Rhys factor is a lower bound. By these energies so much of what the capture frees goes to phonons that it would hardly give light, so its peak and width are only for information. This hybrid's light, as it's calculated here, wasn't checked against measurement.", "In the study in r²SCAN, the last electron at a charge of −2 is bound hardly more deeply, if at all, than one that traps itself in the perfect crystal, which gains 1.38 eV with its self-interaction avoided. So it may belong or pass to the host, and that charge may not be stable. HSE06 often makes so wide a gap too narrow, by a few tenths of an eV or, in the widest, by over 2 eV, so levels may lie further from one edge or both than is given, and one just inside the true gap may be missed.", "The search can miss holes that are trapped on separate anions, and the hybrid was given a further start for them only where its notes say so, on one choice of atoms. So a state with several holes may lie lower than any here, by some tenths of an eV or more, which would move or add levels on the valence band's side."], "on DD-RSH-CAM": ["Our DFT code then relaxed the perfect cell and seven of the defect's structures in DD-RSH-CAM, on the same lattice. The perfect cell's atoms moved by up to 0.05 Å, which gained 0.36 eV, and the defect's structures were given the same moves beforehand. The valence-band top and the gap of 7.46 eV are DD-RSH-CAM's by our DFT code for the crystal's own cell, whose atoms were relaxed likewise, but on a k-mesh and with its symmetry kept. That widened the gap by 0.04 eV. DD-RSH-CAM's share of exact exchange falls from 100% at short range to 30% at long range, which is the inverse of the crystal's electronic permittivity, and is half way between at 0.4 Å.", "At each structure's end our DFT code searched for a lower electronic state, with the net spin free. The atoms were held in that search, so it can miss a state that is lower only once they have moved. For the states that count it found none more than 0.03 eV lower.", "At a charge of −2 the defect was also relaxed from the structure and spin that it has in HSE06, which gave no clearly lower state that it holds tightly. Last, this hybrid relaxed the defect straight from each supplied structure. At −2 that gave no clearly lower state that is counted.", "With r²SCAN, VASP also relaxed the states that are stable or nearly so in a larger supercell, of 168 atoms whose images lie 13.9 Å apart, and corrected them likewise. That changed their energies by +0.03 eV at +2, +0.02 eV at +1, −0.02 eV at 0, −0.03 eV at −1 and −0.03 eV at −2. DD-RSH-CAM wasn't run in that cell, and its energies at those charges are given the same changes. Any other charge takes the change of the nearest one that was repeated.", "As the Fermi level rises through the gap, the defect's charge goes from +2 to +1, then 0, then −1, then −2. (+2/+1) lies 2.05 eV above the valence-band top and 5.41 eV below the conduction-band bottom. (+1/0) lies 3.83 eV above the valence-band top and 3.63 eV below the conduction-band bottom. (0/−1) lies 4.78 eV above the valence-band top and 2.68 eV below the conduction-band bottom. (−1/−2) lies 5.77 eV above the valence-band top and 1.69 eV below the conduction-band bottom.", "Counting from the valence-band top, the study from r²SCAN's energies, in HSE06's gap of 5.8 eV, has (+2/+1) at 1.24 eV; (+1/0) at 2.90 eV; (0/−1) at 3.69 eV; (−1/−2) at 4.64 eV. That puts (+2/+1) 4.53 eV, (+1/0) 2.87 eV, (0/−1) 2.08 eV and (−1/−2) 1.13 eV below HSE06's conduction-band bottom.", "At a charge of −2, it has 1 C at 1.39 Å and 2 Si at 1.90 to 1.95 Å, where N had 1 C at 1.19 Å and 1 Si at 1.69 Å, and lies 0.6 Å off the site, and one Si atom has moved 1.1 Å towards the defect's site. At a charge of −1, with one unpaired electron and 79% of the atoms' spin on one B, one N and one C, it has 1 C at 1.36 Å and 1 Si at 1.87 Å, where N had 1 C at 1.19 Å and 1 Si at 1.69 Å. At a charge of 0, with two unpaired electrons and 82% of the atoms' spin on one B, one N and one C, it has 1 C at 1.39 Å and 1 Si at 1.92 Å, where N had 1 C at 1.19 Å and 1 Si at 1.69 Å. At a charge of +1, with one unpaired electron and 76% of the atoms' spin on one B, one N and one C, it has 1 C at 1.48 Å, 1 N at 1.54 Å and 1 Si at 2.03 Å, where N had 1 C at 1.19 Å and 1 Si at 1.69 Å, and lies 1.0 Å off the site, and one N atom has moved 0.9 Å towards the defect's site. At a charge of +2, it has 1 C at 1.59 Å, 2 N at 1.64 to 1.67 Å and 1 Si at 2.07 Å, where N had 1 C at 1.19 Å and 1 Si at 1.69 Å, and lies 1.2 Å off the site, and 2 N atoms have moved 0.9 to 1.2 Å towards the defect's site.", "The defect's own relaxation in DD-RSH-CAM gained 0.26 eV at +2, 0.21 eV at +1, 0.07 eV at 0, 0.08 eV at −1 and 0.51 eV at −2.", "At a charge of 0 the defect can capture a hole from the valence-band top, which frees 3.83 eV. The atoms then move, by 5.6 amu^½ Å in mass-weighted distance, and give 2.39 eV to phonons, so the emission peaks at 1.45 eV. Of that relaxation, 0.30 eV is the correction for the cell's size, mostly for the ions' polarisation beyond it. The motion and its forces are only those within the cell. By the forces that set off that motion, the phonons' mean energy is 70 meV, and so the Huang–Rhys factor is 34. That makes the band 0.96 eV wide at half its height in the cold, and 1.03 eV at 300 K. The two states' parabolas cross 0.22 eV up, which is the classical barrier to capture without light. Any error in DD-RSH-CAM's gap passes into these energies. Stiff modes rule the phonons' mean energy, so the Huang–Rhys factor is a lower bound. This hybrid's light, as it's calculated here, wasn't checked against measurement.", "In the study in r²SCAN, the last electron at a charge of −2 is bound hardly more deeply, if at all, than one that traps itself in the perfect crystal, which gains 1.38 eV with its self-interaction avoided. So it may belong or pass to the host, and that charge may not be stable.", "The search can miss holes that are trapped on separate anions, and the hybrid was given a further start for them only where its notes say so, on one choice of atoms. So a state with several holes may lie lower than any here, by some tenths of an eV or more, which would move or add levels on the valence band's side."]}, "run_times": ["HSE06 single point, with a search for lower states, in our DFT code, 2 runs (84 atoms): 262 to 716 s each on 8 vCPUs (AMD EPYC, Intel Xeon).", "HSE06 relaxation, with a search for lower states, in our DFT code, 8 runs (84 atoms): 236 to 2,676 s each on 8 vCPUs (AMD EPYC, Intel Xeon).", "HSE06 band edges of the host in our DFT code (14 atoms): 15 s on 16 vCPUs (AMD EPYC).", "HSE06 relaxation of the host's own cell in our DFT code (14 atoms): 46 s on 8 vCPUs (Intel Xeon).", "HSE06 band edges of the host in our DFT code (14 atoms): 40 s on 8 vCPUs (AMD EPYC).", "DD-RSH-CAM single point, with a search for lower states, in our DFT code, 2 runs (84 atoms): 283 to 3,613 s each on 8 vCPUs (AMD EPYC, Intel Xeon).", "DD-RSH-CAM relaxation, with a search for lower states, in our DFT code, 9 runs (84 atoms): 471 to 2,900 s each on 8 vCPUs (AMD EPYC, Intel Xeon).", "DD-RSH-CAM band edges of the host in our DFT code (14 atoms): 22 s on 16 vCPUs (AMD EPYC).", "DD-RSH-CAM relaxation of the host's own cell in our DFT code (14 atoms): 86 s on 8 vCPUs (AMD EPYC).", "DD-RSH-CAM band edges of the host in our DFT code (14 atoms): 120 s on 8 vCPUs (Intel Xeon).", "HSE06 single point of a reference in our DFT code, 2 runs (2 to 12 atoms): 8 to 19 s each on 8 vCPUs (AMD EPYC).", "r²SCAN single point, with a search for lower states, in our DFT code, 6 runs (84 atoms): 33 to 808 s each on 8 vCPUs (AMD EPYC, Intel Xeon).", "r²SCAN single point of a reference in our DFT code, 2 runs (2 to 12 atoms): 3 s each on 8 vCPUs (AMD EPYC).", "G₀W₀ of the host in our DFT code (14 atoms): 20 s on 16 vCPUs (Intel Xeon).", "G₀W₀ of a doped supercell in our DFT code, 2 runs (84 atoms): 42 to 52 s each on 16 vCPUs (AMD EPYC)."]}